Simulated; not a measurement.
{"formula": "K2Cd2O3", "space_group": "P2_1/c", "property": "Seebeck coefficient against doping and temperature", "of": {"carriers": "holes"}, "method": {"name": "Boltzmann equation at a constant relaxation time, on HSE06's bands with spin–orbit coupling, as our own script fitted them to its levels and r²SCAN's", "program": "The DFT code and BoltzTraP2 26.3.1", "known_error": "In our only tests with gaps over 1 eV in r²SCAN, on three oxides and TiCoSb, whose gaps reach 2.2 eV, it fell short of all 14 measured coefficients, typically by a third."}, "notes": ["BoltzTraP2 interpolated the bands from 172 k-points that symmetry leaves distinct, and misses further points near the edges by about 2 meV.", "Each mass is that of one parabolic band with as many holes and the same conductivity or Seebeck coefficient.", "The values without an axis are for grains of all orientations side by side. In so low a symmetry the axes are the conductivity's principal ones, which are found anew at each doping and temperature.", "While one sign of carrier conducts, the coefficient depends on how the relaxation time changes with energy, and not on its length. The second set of values has scattering in proportion to the density of states, which in doped crystals missed measurements by more, nearly always falling short, and sometimes had the wrong sign.", "Doping only moves the Fermi level in the static crystal's bands, which is crude at 10²¹ per cm³. Phonon drag and polarons are left out, and whether the crystal can be so doped or so heated isn't calculated.", "The remaining notes are on the crystal's structure and ground state.", "The gap of an oxide of Zn, Cd, In or tetravalent Sn in r²SCAN is often half the real one."], "caution": "Some of these results are doubtful; see the notes after them.", "values": {"net_doping_per_cm3": [1e+18, 1e+19, 1e+20, 1e+21], "seebeck_coefficient_microvolt_per_K": {"300 K": [553, 359, 197, 88], "600 K": [702, 504, 313, 147], "900 K": [769, 571, 374, 189]}, "seebeck_coefficient_with_scattering_by_density_of_states_microvolt_per_K": {"300 K": [442, 248, 86, 26], "600 K": [580, 382, 195, 56], "900 K": [663, 465, 270, 97]}, "seebeck_coefficient_by_axis_microvolt_per_K": {"best conducting": {"300 K": [522, 328, 170, 93], "600 K": [723, 525, 330, 152], "900 K": [777, 579, 382, 191]}, "second": {"300 K": [597, 402, 229, 84], "600 K": [681, 483, 295, 140], "900 K": [756, 558, 362, 181]}, "third": {"300 K": [557, 363, 192, 82], "600 K": [698, 500, 309, 147], "900 K": [775, 577, 381, 200]}}, "conductivity_over_relaxation_time_1e18_per_ohm_m_s": {"300 K": [0.02, 0.2, 1.8, 14], "600 K": [0.014, 0.14, 1.3, 11], "900 K": [0.0097, 0.097, 0.95, 8.2]}, "conductivity_over_relaxation_time_by_axis_1e18_per_ohm_m_s": {"best conducting": {"300 K": [0.03, 0.29, 2.3, 20], "600 K": [0.018, 0.18, 1.8, 16], "900 K": [0.014, 0.14, 1.3, 12]}, "second": {"300 K": [0.02, 0.2, 2.1, 14], "600 K": [0.017, 0.16, 1.5, 12], "900 K": [0.011, 0.11, 1.0, 8.6]}, "third": {"300 K": [0.01, 0.1, 0.91, 6.4], "600 K": [0.0068, 0.068, 0.65, 5.1], "900 K": [0.0048, 0.048, 0.47, 4.0]}}, "fermi_level_below_the_valence_band_top_eV": {"300 K": [-0.1, -0.03, 0.04, 0.15], "600 K": [-0.28, -0.16, -0.03, 0.11], "900 K": [-0.5, -0.32, -0.14, 0.06]}, "conductivity_mass_in_electron_masses": {"300 K": [1.4, 1.4, 1.6, 2.1], "600 K": [2.0, 2.0, 2.1, 2.6], "900 K": [2.9, 2.9, 3.0, 3.4]}, "seebeck_mass_in_electron_masses": {"300 K": [1.6, 1.6, 2.0, 3.1], "600 K": [2.5, 2.5, 2.6, 3.0], "900 K": [2.8, 2.8, 2.8, 2.9]}, "highest_power_factor_over_relaxation_time_1e10_W_per_m_K2_s": {"300 K": 11, "600 K": 24, "900 K": 29}, "doping_at_that_power_factor_per_cm3": {"300 K": 7e+20, "600 K": 9e+20, "900 K": 1e+21}, "seebeck_coefficient_at_that_power_factor_microvolt_per_K": {"300 K": 103, "600 K": 157, "900 K": 189}, "gap_of_these_bands_eV": 1.93}, "structure": {"cell": {"a": 6.423, "b": 6.629, "c": 6.768, "beta": 117.88}, "sites": [["K", "4e", 0.1596, 0.1546, 0.4118], ["Cd", "4e", 0.3386, 0.6262, 0.5773], ["O", "2a", 0, 0, 0], ["O", "4e", 0.3704, 0.5986, 0.2626]], "relaxed_in": "r²SCAN", "starting_structure": "a measured one from the Crystallography Open Database"}, "ground_state": {"method": "r²SCAN", "program": "dft", "energy_above_hull_meV_per_atom": 0, "magnetic_order": "none"}, "notes_on_the_results": {"notes": ["The bands are r²SCAN's, corrected by a fit to HSE06's own levels at 39 k-points. Near the edges the fit misses a point that is left out of it by about 6 meV, on average.", "The bands have a gap of 1.93 eV, against a gap of 1.07 eV in r²SCAN with spin–orbit coupling.", "Within 0.3 eV of their top, the valence bands have maxima at Γ (one valley), at Γ (one valley, 0.07 eV lower) and at the zone-boundary point k = (0, 0.5, 0.5) (one valley, 0.26 eV lower). Here k is in the reciprocal axes of the conventional cell. Valleys with a barrier of under 15 meV between them count as one.", "The highest power factor is sought among the dopings of 10¹⁷ to 10²¹ per cm³ that give the coefficient the carriers' own sign, and leave the Fermi level within 0.5 eV of the gap. At 900 K it is still rising at one of those limits."]}, "run_times": {"this_property": ["r²SCAN+SOC single point with band energies, 5 runs (14 atoms, 36 k-points): from 12 s (bands at 24 k-points) to 41 s (bands at 79 k-points) on 16 vCPUs, summing to 2.3 min.", "Gaussian-process model of a hybrid's correction to the bands, 3 runs: 1 to 3 s each on 4 vCPUs (AMD EPYC), summing to 6 s.", "HSE06+SOC single point with band energies, 3 runs (14 atoms, 20 k-points, light settings): from 79 s (bands at 9 k-points) to 92 s (bands at 12 k-points) on 16 vCPUs (AMD EPYC), summing to 4.2 min.", "BoltzTraP2, band interpolation and Boltzmann transport (14 atoms, 11 bands, 172 irreducible k-points): 4 s on 4 vCPUs (AMD EPYC).", "BoltzTraP2, band interpolation and search for valleys (14 atoms, 11 bands, 172 irreducible k-points): 2 s on 4 vCPUs (AMD EPYC).", "Together these used 1.8 vCPU-hours."]}}